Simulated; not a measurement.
{"formula": "Ru4Ga3Ge", "space_group": "Pmmm", "property": "Bader charges", "method": {"name": "r²SCAN, with Bader's analysis of the density", "program": "our DFT code", "known_error": "In our tests on over 100 crystals, our DFT code's and VASP's mean charges of an element differed by 0.01 e in the median, and by about 0.3 e at most, in perchlorates, where our DFT code's match a calculation with all the electrons."}, "notes": ["Sites are numbered by element in the order of the structure's list, and are given only where an element's atoms differ by 0.05 e or more.", "A Bader charge is not an oxidation state: in a salt it's usually smaller, and in an alloy it also counts how the atoms share the space.", "Our own script averages the atoms' charges, and gives any maximum of the density on a bond between two like atoms of a non-metal or metalloid to those atoms.", "Electrons between the atoms, as in an electride, count as an atom's unless the density has a maximum there."], "values": {"mean_charges_e": {"Ru": -0.53, "Ga": 0.58, "Ge": 0.39}, "charges_of_unlike_sites_e": {"Ru1": -0.61, "Ru2": -0.46, "Ru3": -0.53}, "mean_basin_volumes_Å3": {"Ru": 15.9, "Ga": 10.8, "Ge": 11.8}}, "structure": {"cell": {"a": 3, "b": 4.242, "c": 8.482}, "sites": [["Ru", "1a", 0, 0, 0], ["Ru", "1c", 0, 0, 0.5], ["Ru", "2r", 0, 0.5, 0.258], ["Ga", "1f", 0.5, 0.5, 0], ["Ga", "2s", 0.5, 0, 0.2459], ["Ge", "1h", 0.5, 0.5, 0.5]], "relaxed_in": "r²SCAN", "starting_structure": "a calculated one from the Alexandria database"}, "ground_state": {"method": "r²SCAN", "program": "our DFT code", "energy_above_hull_meV_per_atom": 2, "magnetic_order": "none"}, "run_times": {"this_property": ["Our DFT code, r²SCAN single point with Bader charges (8 atoms, 768 k-points): 25 s on 4 vCPUs (AMD EPYC)."]}}